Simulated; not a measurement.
{"formula": "TlAgSe", "space_group": "Pnma", "property": "surface energy and band edges", "of": {"face": "(0 0 1)", "termination": "Tl, with Se at 1.64 Å beneath it as cut"}, "method": {"name": "r²SCAN on a slab, with HSE06 for the band edges that are marked so", "program": "dft", "known_error": "In our tests on ten faces, ionisation energies were on average 0.4 eV off in HSE06 and 0.8 in r²SCAN, and up to 1.1 and 1.7 too low (MgO), and seven faces' affinities 0.3 and 0.4 eV off on average, and up to 0.9 and 1.2; the surface energy is untested."}, "notes": ["The cut isn't flat, but goes round some atoms.", "The slab is bare and stoichiometric. A learned potential (PET-OMat) chose its cut and starting positions, from which r²SCAN relaxed it, with its middle held. A reconstruction may have been missed.", "The remaining notes are on the crystal's structure and ground state.", "r²SCAN puts Cu's and Ag's filled d levels too high, so such a compound's gap is typically 0.6 to 1.1 eV too narrow, and can close.", "With spin–orbit coupling a gap in r²SCAN is usually too narrow, so it needn't be nearer the real one than the gap without."], "caution": "Some of these results are doubtful; see the notes after them.", "values": {"surface_energy_J_per_m2": 0.32, "ionisation_energy_eV": 4.23, "electron_affinity_eV": 3.32, "ionisation_energy_hse06_eV": 4.42, "electron_affinity_hse06_eV": 3.27, "gap_at_face_eV": 0.91, "tensile_surface_stress_averaged_over_directions_N_per_m": 0.3, "outer_atoms_move_out_from_slab_middle_A": {"Tl": -0.32}}, "structure": {"cell": {"a": 8.419, "b": 4.67, "c": 7.559}, "sites": [["Tl", "4c", 0.0035, 0.25, 0.181], ["Ag", "4c", 0.3268, 0.25, 0.9155], ["Se", "4c", 0.1812, 0.25, 0.6016]], "relaxed_in": "r²SCAN", "starting_structure": "a calculated one from the Materials Project", "slab": {"atoms": 36, "thickness_A": 22.7, "surface_cell": {"a": 4.67, "b": 8.42, "gamma": 90.0}}}, "ground_state": {"method": "r²SCAN", "program": "dft", "energy_above_hull_meV_per_atom": 0, "magnetic_order": "none"}, "notes_on_the_results": {"notes": ["The cut breaks 15.3 Tl–Se (3.45 to 3.59 Å) and 5.1 Ag–Se (2.67 Å) bonds per nm², besides 15.3 Tl–Ag (3.38 to 3.70 Å) and 10.2 Tl–Tl (3.60 Å) contacts, for the two new faces together.", "The values leave out spin–orbit coupling, which takes the crystal's gap from 0.91 to 0.75 eV, and can move both band edges.", "Another cut of this face, which the learned potential puts about as low or lower, wasn't calculated to the end or failed a check."]}, "run_times": {"this_property": ["The learned potential PET-OMat, first guess at the structure, which DFT may not use (12 atoms): 9 s on 4 vCPUs (AMD EPYC).", "The learned potential PET-OMat, screening and relaxations of candidate slabs, 3 runs (at most 128 atoms): from 74 s (1 face) to 8.1 min (15 faces) on 16 vCPUs (AMD EPYC), summing to 11 min.", "r²SCAN relaxation in a fixed cell, 6 runs (cell with vacuum): from 12 s (36 atoms, 15 k-points, 2 steps) to 29 s (36 atoms, 15 k-points, 6 steps) on 16 vCPUs (AMD EPYC), summing to 1.8 min.", "r²SCAN single point, 4 runs (cell with vacuum): from 15 s to 31 s (both of those: 36 atoms, 24 k-points) on 16 vCPUs, summing to 96 s.", "r²SCAN single point, 7 runs: from 18 s (12 atoms, 108 k-points) to 2.1 min (24 atoms, 24 k-points, cell with vacuum) on 4 vCPUs (Intel Xeon), summing to 5.7 min.", "r²SCAN single point with band energies, 2 runs (36 atoms, 24 k-points, bands at 22 k-points, cell with vacuum): 28 to 47 s each on 16 vCPUs (AMD EPYC).", "r²SCAN single point with band energies, 2 runs (12 atoms, bands at 1 k-point): 12 s (54 k-points) and 15 s (72 k-points) on 4 vCPUs (Intel Xeon).", "HSE06 single point with band energies (12 atoms, 54 k-points, bands at 6 k-points): 67 s on 16 vCPUs (Intel Xeon).", "HSE06 single point (12 atoms, 54 k-points): 97 s on 16 vCPUs (AMD EPYC).", "HSE06 single point, 2 runs (24 atoms, cell with vacuum): 99 s (12 k-points) and 2.5 min (8 k-points) on 16 vCPUs (Intel Xeon).", "Together these used 6.3 vCPU-hours.", "These runs were for 4 cuts of its faces together."]}}